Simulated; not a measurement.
{"material": "amorphous Si₆₂Zr₂₁Ca₁₂Zn₅ oxide", "family": "silicate glasses and oxynitrides", "design": {"base": "Si", "second": "Zn", "second_percent": 5, "third": "Ca", "third_percent": 12, "fourth": "Zr", "fourth_percent": 21, "nitrogen": 0}, "nominal_atomic_percent": {"Ca": 4.24, "O": 64.66, "Si": 21.91, "Zn": 1.77, "Zr": 7.42}, "method": "One cell of this glass, which learned potentials quenched from the melt and DFT then relaxed. One cell's values scatter about the glass's. Springs kept the hot anions from pairing. So fast a quench leaves more disorder than a real glass has, and the composition may really crystallise or unmix. VASP then calculated the cells in r²SCAN+rVV10 at one k-point, without spin. A cell counts as relaxed if no force is over 0.15 eV/Å. A learned potential proposes how the ions follow a strain or a field, and directions in which it slides are pinned. That can leave one cell's modulus a fifth too high. The moduli are Voigt's averages, an upper bound. Neighbours are counted within 1.32 times the cation's usual distance to its three nearest anions, and their means are over the cations. The mean bond length averages each kind of bond's median. The formation energy is from the elements' crystals and molecules, whose runs had their own cutoff and k-meshes, with no correction. The electrons' responses are plain r²SCAN's. The spectrum is of independent electrons on a finer mesh, with the empty bands raised by HSE06's shift. Tauc's line is fitted where α is 30,000 to 200,000 per cm, and no gap is given where it ends well below the cells' lowest transitions. The index is at 633 nm, from ε∞ in a finite field, with that spectrum's dispersion.", "check_against_measurements": {"summary": "Against measurements on dense films and bulk glasses of oxides and oxynitrides, this method's mean error, and its root-mean-square error in a change, were: density 1% low and 5% (45 cases); Young's modulus 18% low and 21% (29 cases); index 1% high and 3% (34 cases); dielectric constant κ 3% low and 37% (76 cases); Tauc gap 13% low and 23% (31 cases, and 1 with no value). Over amorphous materials of all sorts, they were 1% high and 2% for 50 bond lengths, and 1% high and 13% for 53 coordination numbers. No formation energy or thermal conductivity was compared.", "properties": {"density": {"bar": "met", "least_change_taken_as_resolved": "12%"}, "Young's modulus": {"bar": "missed, with an error in a change of 21% (23% among films), against a bar of 11% and 64% for predicting no change", "least_change_taken_as_resolved": "26%"}, "refractive index": {"bar": "missed, with an error in a change of 4.1% among films, against a bar of 3.5% and 19% for predicting no change", "least_change_taken_as_resolved": "7%"}, "dielectric constant κ": {"bar": "missed, with an error in a change of 37% (45% among films), against a bar of 15% and 90% for predicting no change", "least_change_taken_as_resolved": "45%"}, "Tauc gap": {"bar": "missed, with an error in a change of 23%, against a bar of 9% and 39% for predicting no change", "least_change_taken_as_resolved": "26%"}, "mean bond length": {"bar": "missed, with an error in a change of 2.7% among films, against a bar of 2% and 22% for predicting no change", "least_change_taken_as_resolved": "4%"}, "mean coordination number": {"bar": "missed, with an error in a change of 13% (15% among films), against a bar of 10% and 69% for predicting no change", "least_change_taken_as_resolved": "17%"}}}, "atoms_in_the_cell": {"Ca": 4, "O": 64, "Si": 22, "Zn": 2, "Zr": 7}, "density_g_per_cm3": 3.106, "youngs_modulus_gpa": 71.121, "mean_coordination": 4.514, "mean_bond_length_angstrom": 1.865, "formation_energy_ev_per_atom": -3.101, "bulk_modulus_gpa": 50.678, "shear_modulus_gpa": 28.086, "failures": [], "structure_from_the_learned_potential": {"cubic_cell_side_angstrom": 11.159, "positions_angstrom": {"Ca": [[1.288, 10.554, 9.571], [5.087, 7.931, 9.363], [0.292, 3.213, 10.328], [0.129, 10.38, 6.293]], "O": [[8.294, 6.275, 2.949], [8.917, 10.808, 1.578], [6.284, 7.437, 6.402], [4.287, 1.64, 0.633], [9.881, 7.516, 8.039], [11.111, 4.231, 1.243], [1.793, 6.065, 10.974], [4.762, 9.19, 4.823], [9.772, 2.379, 8.486], [9.374, 8.746, 5.857], [8.024, 3.228, 6.031], [3.037, 8.435, 10.096], [3.5, 5.716, 1.871], [2.29, 3.471, 7.417], [1.066, 0.424, 4.194], [3.101, 5.065, 5.45], [7.219, 8.555, 4.252], [3.814, 3.114, 2.8], [6.307, 3.612, 10.165], [0.744, 10.007, 2.139], [2.0, 1.295, 1.893], [7.211, 1.56, 1.18], [8.585, 10.842, 4.349], [5.619, 2.185, 6.52], [10.741, 2.489, 3.305], [7.964, 0.454, 7.741], [3.398, 1.088, 7.419], [4.182, 5.255, 10.466], [1.748, 2.933, 4.81], [10.309, 6.358, 4.462], [8.873, 8.083, 0.186], [3.656, 7.44, 7.212], [1.439, 7.103, 8.539], [10.496, 10.998, 8.264], [4.117, 2.931, 9.164], [5.071, 6.713, 4.345], [10.061, 2.028, 0.788], [6.261, 4.729, 2.273], [1.225, 7.721, 6.051], [5.735, 10.777, 2.969], [3.142, 10.346, 3.065], [8.153, 5.573, 0.52], [0.412, 4.68, 6.23], [5.914, 0.302, 9.505], [8.624, 0.793, 10.161], [6.965, 9.24, 8.546], [5.731, 4.358, 5.18], [9.547, 8.625, 3.24], [9.37, 5.245, 7.394], [10.406, 5.344, 9.779], [5.573, 10.782, 7.002], [10.735, 10.816, 11.038], [0.491, 8.315, 10.746], [6.229, 7.445, 11.108], [6.757, 2.109, 4.089], [4.206, 0.566, 4.972], [10.755, 7.053, 1.884], [2.514, 3.6, 0.552], [1.884, 9.622, 7.587], [10.798, 1.796, 5.839], [8.713, 3.745, 2.346], [5.282, 5.161, 8.157], [7.957, 6.521, 9.352], [1.72, 1.725, 9.357]], "Si": [[5.016, 4.266, 9.472], [3.172, 2.388, 1.513], [2.85, 2.274, 8.377], [4.689, 0.862, 6.476], [6.542, 2.965, 5.427], [0.518, 1.934, 4.492], [3.027, 5.174, 0.452], [10.175, 3.184, 1.959], [9.486, 0.555, 0.367], [1.739, 11.067, 2.749], [9.28, 0.787, 8.645], [9.412, 6.12, 8.787], [1.927, 4.072, 5.952], [5.866, 8.02, 4.916], [1.747, 7.513, 10.119], [7.72, 7.009, 10.945], [9.729, 6.982, 3.117], [2.157, 8.059, 7.374], [8.655, 9.262, 4.475], [4.479, 10.507, 3.935], [7.8, 5.049, 2.004], [6.634, 10.78, 8.238]], "Zn": [[10.8, 5.937, 0.386], [8.13, 8.314, 7.425]], "Zr": [[4.621, 4.876, 3.306], [10.763, 6.67, 6.312], [7.385, 0.64, 2.93], [4.781, 5.925, 6.405], [9.787, 3.33, 6.761], [10.413, 9.101, 1.063], [6.006, 1.752, 10.846]]}}, "structure_relaxed_by_dft": {"cubic_cell_side_angstrom": 11.119, "positions_angstrom": {"Ca": [[1.287, 10.532, 9.532], [5.046, 7.956, 9.394], [0.301, 3.234, 10.292], [0.153, 10.366, 6.248]], "O": [[8.264, 6.229, 2.995], [8.895, 10.744, 1.581], [6.302, 7.426, 6.348], [4.308, 1.641, 0.658], [9.792, 7.506, 8.041], [11.075, 4.225, 1.255], [1.768, 5.992, 10.849], [4.725, 9.163, 4.789], [9.733, 2.373, 8.448], [9.354, 8.736, 5.847], [7.998, 3.219, 6.015], [2.95, 8.398, 10.015], [3.447, 5.701, 1.84], [2.397, 3.525, 7.395], [1.089, 0.417, 4.174], [3.112, 5.09, 5.376], [7.2, 8.595, 4.221], [3.746, 3.102, 2.805], [6.344, 3.593, 10.134], [0.734, 9.934, 2.136], [1.967, 1.276, 1.841], [7.25, 1.558, 1.156], [8.621, 10.85, 4.337], [5.597, 2.175, 6.516], [10.73, 2.476, 3.308], [7.922, 0.441, 7.698], [3.37, 1.08, 7.377], [4.186, 5.215, 10.413], [1.771, 2.925, 4.819], [10.279, 6.331, 4.513], [8.782, 8.041, 0.241], [3.666, 7.417, 7.202], [1.378, 7.073, 8.422], [10.471, 10.958, 8.222], [4.161, 2.878, 9.151], [5.079, 6.701, 4.303], [10.032, 2.013, 0.793], [6.207, 4.681, 2.306], [1.244, 7.755, 5.972], [5.744, 10.739, 2.94], [3.15, 10.314, 2.993], [8.093, 5.532, 0.563], [0.452, 4.689, 6.251], [5.853, 0.273, 9.458], [8.582, 0.774, 10.113], [6.93, 9.184, 8.525], [5.703, 4.347, 5.168], [9.525, 8.586, 3.243], [9.313, 5.236, 7.373], [10.342, 5.328, 9.748], [5.549, 10.721, 6.945], [10.692, 10.759, 10.993], [0.405, 8.21, 10.679], [6.142, 7.396, 0.018], [6.713, 2.097, 4.08], [4.184, 0.579, 4.924], [10.731, 7.006, 1.916], [2.497, 3.569, 0.521], [1.906, 9.619, 7.55], [10.786, 1.78, 5.845], [8.68, 3.706, 2.385], [5.31, 5.115, 8.109], [7.867, 6.476, 9.361], [1.71, 1.754, 9.308]], "Si": [[5.045, 4.233, 9.435], [3.148, 2.373, 1.499], [2.871, 2.279, 8.347], [4.665, 0.853, 6.436], [6.514, 2.957, 5.417], [0.545, 1.924, 4.495], [3.004, 5.144, 0.413], [10.144, 3.164, 1.968], [9.443, 0.548, 0.366], [1.729, 11.012, 2.716], [9.244, 0.779, 8.596], [9.32, 6.098, 8.777], [1.961, 4.089, 5.934], [5.854, 8.017, 4.865], [1.671, 7.453, 10.028], [7.635, 6.964, 10.957], [9.707, 6.936, 3.154], [2.172, 8.059, 7.309], [8.652, 9.265, 4.463], [4.47, 10.479, 3.889], [7.748, 5.004, 2.049], [6.595, 10.721, 8.195]], "Zn": [[10.716, 5.926, 0.395], [8.06, 8.266, 7.348]], "Zr": [[4.535, 4.874, 3.305], [10.765, 6.683, 6.355], [7.387, 0.653, 2.92], [4.808, 5.912, 6.382], [9.765, 3.34, 6.734], [10.344, 9.05, 1.074], [6.012, 1.731, 10.796]]}}, "run_times": ["melt and quench on the learned potential PET-MAD-S 1.6 (with VASP's single points, to correct its pressure), 6 runs (99 to 102 atoms): 3,198 to 3,706 s each on 4 vCPUs (Intel Xeon).", "r²SCAN+rVV10 relaxation in VASP, 6 runs (99 to 102 atoms): 695 to 1,819 s each on 16 vCPUs (AMD EPYC, Intel Xeon).", "r²SCAN response to a field in VASP, 4 runs (99 to 102 atoms): 1,129 to 2,164 s each on 16 vCPUs (AMD EPYC, Intel Xeon).", "r²SCAN+rVV10 force constants in VASP, 4 runs (99 to 102 atoms): 987 to 1,347 s each on 16 vCPUs (AMD EPYC, Intel Xeon).", "r²SCAN+rVV10 elastic constants in VASP, 6 runs (99 to 102 atoms): 1,744 to 3,118 s each on 16 vCPUs (AMD EPYC, Intel Xeon).", "HSE06 levels in VASP, 4 runs (99 to 102 atoms): 153 to 242 s each on 16 vCPUs (AMD EPYC, Intel Xeon).", "r²SCAN optical spectrum in VASP, 4 runs (99 to 102 atoms): 467 to 782 s each on 16 vCPUs (AMD EPYC, Intel Xeon).", "r²SCAN response to a field in VASP (again, by damped steps, as the Born charges had missed their sum rule) (102 atoms): 2,904 s on 16 vCPUs (AMD EPYC)."]}